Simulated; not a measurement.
{"formula": "Sr2IrN", "space_group": "P4/mmm", "property": "relaxed structure and formation energy", "method": {"name": "r²SCAN+rVV10", "program": "dft", "known_error": "On compounds with a large volume per atom in our tests, it missed measured formation enthalpies by 0.06 eV per atom and volumes by 1.7% on average. Its competing phases and elements may have used one too. Put on one zero, their energies agreed within 0.13 meV per atom in nine of ten, but about one magnetic run in fifty ended in another state."}, "notes": ["A learned potential took the relaxation's first steps, and DFT finished it. No distortion of lower symmetry was looked for, except any that an order of spins or orbitals brings, so the crystal may be unstable against one.", "The values with spin–orbit coupling rest on a further run, with no atom moved. All the others leave it out.", "The hull is built from a list of measured and predicted phases of these elements, in the same method. Most of those were relaxed by a learned potential and then loosely by DFT, which in a few left the potential's cell as it was.", "In our tests the cohesive energies of 22 transition metals missed by 0.4 eV per atom on average, and a compound carries its elements' errors in proportion.", "The states at the Fermi level are averaged over about 0.1 eV.", "The formation energy is relative to fcc Sr (ferromagnetic in r²SCAN+rVV10, unlike the real metal; the moments lower that metal by about 8 meV per Sr atom), fcc Ir and N₂ molecules.", "Our list of phases has no other structure of this formula, so none was compared."], "structure": {"cell": {"a": 5.35, "c": 3.761}, "sites": [["Sr", "2e", 0, 0.5, 0.5], ["Ir", "1a", 0, 0, 0], ["N", "1b", 0, 0, 0.5]], "relaxed_in": "r²SCAN+rVV10", "before_relaxation": {"source": "a calculated one from the Alexandria database", "space_group": "P4/mmm", "cell": {"a": 5.404, "c": 3.803}, "sites": [["Sr", "2e", 0, 0.5, 0.5], ["Ir", "1a", 0, 0, 0], ["N", "1b", 0, 0, 0.5]]}}, "values": {"formation_energy_eV_per_atom": -0.613, "energy_above_hull_meV_per_atom": 7, "cohesive_energy_eV_per_atom": 4.68, "band_gap_eV": 0.0, "states_at_fermi_level_per_eV_per_atom": 0.53, "unenhanced_sommerfeld_coefficient_mJ_per_K2_per_mol_of_atoms": 1.25, "density_g_per_cm3": 5.88, "volume_Å3_per_atom": 26.92, "magnetic_order": "none", "formation_energy_with_spin_orbit_eV_per_atom": -0.604, "band_gap_with_spin_orbit_eV": 0.0, "states_at_fermi_level_with_spin_orbit_per_eV_per_atom": 0.53, "dimensions_of_bonding": 3, "is_polar": false, "nearest_neighbours_Å": {"Ir–N": 1.88, "Sr–N": 2.68}, "neighbours": {"Sr": "2 N at 2.68 Å (180° apart) and 4 Ir at 3.27 Å", "Ir": "2 N at 1.88 Å (180° apart) and 8 Sr at 3.27 Å", "N": "2 Ir at 1.88 Å (180° apart) and 4 Sr at 2.68 Å [NIr₂Sr₄ octahedron]"}, "shortest_distances_of_other_pairs_Å": {"Sr–Sr": 3.76, "Ir–Ir": 3.76}, "lowest_mixture_of_other_formulas": [{"formula": "Sr2N", "space_group": "R-3m", "share_of_atoms": 0.5, "formation_energy_eV_per_atom": -0.724, "structure_is_from": "the Materials Project"}, {"formula": "SrIr2", "space_group": "Fd-3m", "share_of_atoms": 0.25, "formation_energy_eV_per_atom": -0.304, "structure_is_from": "the Materials Project"}, {"formula": "SrIrN", "space_group": "P4_2/mmc", "share_of_atoms": 0.25, "formation_energy_eV_per_atom": -0.728, "structure_is_from": "OQMD"}], "energy_above_that_mixture_meV_per_atom": 7}, "notes_on_the_results": {"notes": ["The relaxed crystal is itself among the listed phases, one from Alexandria.", "No moments survive from a start with parallel spins."]}, "run_times": {"relaxation_and_ground_state": ["The learned potential PET-MAD, first guess at the structure, which DFT may not use (4 atoms): 16 s on 4 vCPUs (Intel Xeon).", "r²SCAN+rVV10 single point, 3 runs (4 atoms): from 5 s (300 k-points, light settings) to 8 s (300 k-points, spin-polarised, light settings) on 4 vCPUs (AMD EPYC), summing to 20 s.", "r²SCAN+rVV10 relaxation (4 atoms, 350 k-points, 4 steps): 13 s on 4 vCPUs (AMD EPYC).", "r²SCAN+rVV10 relaxation (4 atoms, 1,944 k-points, 5 steps): 12 s on 16 vCPUs (AMD EPYC).", "r²SCAN+rVV10 single point with band energies (4 atoms, 432 k-points, bands at 184 k-points): 13 s on 4 vCPUs (AMD EPYC).", "r²SCAN+rVV10 single point with density of states (4 atoms, 1,458 k-points): 15 s on 4 vCPUs (AMD EPYC).", "r²SCAN+rVV10+SOC single point with density of states (4 atoms, 1,458 k-points): 17 s on 16 vCPUs (AMD EPYC).", "Together these used 13 vCPU-minutes."]}}